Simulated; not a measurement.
{"formula": "Fe2GaAl", "space_group": "P4/mmm", "property": "orbital make-up of the electronic states", "method": {"name": "r²SCAN, with Löwdin's projections of the states", "program": "our DFT code", "known_error": "In our tests on 61 crystals, our DFT code and VASP agreed within 0.05 eV on a centre and 1 point on a share nine times in ten, but another choice of orbitals often changes a share by 10 to 60% of itself, and typically moves a centre by 0.1 eV, or by 0.3 for an early metal's d and 0.7 for a metal's p."}, "notes": ["Our DFT code projects the states on free atoms' orbitals, made orthogonal by Löwdin's method, and our own script averages over energy, so counts and shares are approximate.", "A shell's centre is the mean energy of the middle 80% of its filled states, over all its element's atoms, and its marks are the means around their 10% and 90% points. Its count includes its share of the bonds, so a formally empty shell has one too.", "Energies are from the Fermi level, and states are counted down to −12 eV, or −17 for Ga 4s, Ga 4p and Al 3p. A shell may have gaps between its marks, so its centre is a mean and needn't be a level. Weight in a distant band can pull a mark far out, and the centre too.", "Densities of states are of both spins, and are converged to about 5%, except beside narrow peaks and in dips. Those at the Fermi level are averaged over about 0.1 eV, so beside a steep edge they take in its tail.", "The rest of the states lies in shells that aren't named, such as most elements' outer s, or in no orbital, as between the atoms. Most metals' empty p shells aren't projected on, so their neighbours' counts and shares take in part of that weight.", "The remaining notes are on the crystal's structure and ground state.", "r²SCAN puts the magnetic metals Cr, Fe and Co too low in energy beside many of their compounds, so one that has been made can seem unstable, most of all where that element is among its competing phases.", "r²SCAN can give a metal moments that are too large, or that the real one lacks, and can choose the wrong order."], "structure": {"cell": {"a": 5.226, "c": 7.5}, "sites": [["Fe", "8r", 0.2512, 0.2512, 0.2496], ["Ga", "1a", 0, 0, 0], ["Ga", "1b", 0, 0, 0.5], ["Ga", "2e", 0, 0.5, 0.5], ["Al", "1c", 0.5, 0.5, 0], ["Al", "1d", 0.5, 0.5, 0.5], ["Al", "2f", 0, 0.5, 0]], "relaxed_in": "r²SCAN", "starting_structure": "a calculated one from the Open Quantum Materials Database"}, "values": {"filled_shells": {"Fe 3d": {"electrons_per_atom": 6.8, "centre_eV": -2.88, "lower_mark_eV": -4.8, "upper_mark_eV": -1.0}, "Ga 4s": {"electrons_per_atom": 1.1, "centre_eV": -7.84, "lower_mark_eV": -11.0, "upper_mark_eV": -3.5}, "Ga 4p": {"electrons_per_atom": 2.6, "centre_eV": -4.44, "lower_mark_eV": -8.8, "upper_mark_eV": -1.2}, "Al 3p": {"electrons_per_atom": 2.4, "centre_eV": -4.46, "lower_mark_eV": -8.9, "upper_mark_eV": -1.3}}, "states_at_the_fermi_level_per_eV_per_atom": 0.2, "mean_states_per_eV_per_atom_in_ranges_from_the_fermi_level": {"−1.5 to 0 eV": 0.53, "−0.3 to 0 eV": 0.28, "0 to 0.3 eV": 0.2, "0 to 1.5 eV": 0.78}, "shares_at_the_fermi_level_percent": {"Fe 3d": 76, "Ga 4p": 8, "Al 3p": 7, "Ga 4s": 1, "the rest": 8}, "states_at_the_fermi_level_per_eV_per_atom_of_its_element": {"Fe 3d": 0.31, "Ga 4s": 0.006, "Ga 4p": 0.067, "Al 3p": 0.055}}, "ground_state": {"method": "r²SCAN", "program": "our DFT code", "energy_above_hull_meV_per_atom": 5, "magnetic_order": "antiferromagnetic"}, "notes_on_the_results": {"notes": ["Within 1.5 eV of the Fermi level the density of states, per eV and atom and averaged over about 0.1 eV, is highest (1.50) at +1.15 eV. It stays above half of that from +0.78 to +1.43 eV. Within 1.5 eV of the Fermi level it is lowest (0.16) at +0.05 eV.", "The remaining notes are on the crystal's structure and ground state.", "The crystal's relaxation began in space group Pm-3m with 16 atoms in the primitive cell, and didn't keep that symmetry."]}, "run_times": {"this_property": ["Our DFT code, r²SCAN single point with density of states (16 atoms, 245 k-points, 1,521-point k-mesh for the density of states, spin-polarised): 10 min on 4 vCPUs (Intel Xeon)."]}}